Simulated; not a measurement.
{"formula": "Na3Y2ScSe6", "space_group": "C2/m", "property": "electric field gradients and quadrupole couplings", "method": {"name": "r²SCAN+rVV10", "program": "dft", "known_error": "In our tests on 74 crystals, 83 quadrupole couplings of various elements lay typically 10% from the measured ones, and within 25% four times in five, though small ones can be far off."}, "notes": ["The gradients are for atoms at rest. Vzz is the tensor's principal value of largest size. A coupling is the size of eQVzz/h, for the isotope's tabulated quadrupole moment Q (Stone, IAEA, INDC(NDS)-0833, 2021). A site's number counts its element's sites in the structure's order.", "The remaining notes are on the crystal's structure and ground state.", "The gap in r²SCAN+rVV10 is typically 20 to 30% too narrow, by our tests."], "values": {"sites": {"Na1": {"Vzz_1e21_V_per_m2": 0.32, "asymmetry": 0.72, "Vzz_axis": "towards a neighbouring Se", "isotope": "23Na", "quadrupole_coupling_size_MHz": 0.8, "highest_NQR_line_MHz": 0.433}, "Na2": {"Vzz_1e21_V_per_m2": -0.2, "asymmetry": 0.17, "Vzz_axis": "at 22° to its shortest bond (to Se)", "isotope": "23Na", "quadrupole_coupling_size_MHz": 0.511, "highest_NQR_line_MHz": 0.257}, "Y": {"Vzz_1e21_V_per_m2": 0.9, "asymmetry": 0.11}, "Sc": {"Vzz_1e21_V_per_m2": -0.182, "asymmetry": 0.48, "isotope": "45Sc", "quadrupole_coupling_size_MHz": 0.971, "highest_NQR_line_MHz": 0.203}, "Se1": {"Vzz_1e21_V_per_m2": 2.86, "asymmetry": 0.09}, "Se2": {"Vzz_1e21_V_per_m2": 2.82, "asymmetry": 0.02}}}, "structure": {"cell": {"a": 7.011, "b": 12.146, "c": 7.245, "beta": 108.86}, "sites": [["Na", "2a", 0, 0, 0], ["Na", "4g", 0, 0.3312, 0], ["Y", "4h", 0, 0.1664, 0.5], ["Sc", "2d", 0, 0.5, 0.5], ["Se", "4i", 0.2552, 0, 0.7287], ["Se", "8j", 0.2372, 0.3392, 0.7292]], "relaxed_in": "r²SCAN+rVV10", "starting_structure": "a calculated one from the Alexandria database"}, "ground_state": {"method": "r²SCAN+rVV10", "program": "dft", "energy_above_hull_meV_per_atom": 7, "magnetic_order": "none"}, "run_times": {"this_property": ["r²SCAN+rVV10 single point with electric field gradients (12 atoms, 135 k-points): 11 s on 16 vCPUs (Intel Xeon)."]}}